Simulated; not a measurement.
{"series": "Core levels after a step on bare Rh(111): HfL₄ dissociates at its bond to L", "what_changes": "the ligand L", "about": "These values are gathered from the members' own records, and the series may have further members that aren't given here. A pair of members is compared in the methods that have both. The methods disagree on it if two put it in opposite orders, each by more than any stated margin, and it's otherwise too close to tell if one is within that margin. Signs are counted likewise. A percentage is null where the mean size is within the margin. Agreement between methods doesn't show that they're right.", "quantities": [{"quantity": "Hf 4f7/2 binding energy from the Fermi level, in eV", "methods_and_checks": ["Plane-wave PAW DFT in VASP 6.6.1, as the difference of total energies with and without a core hole, corrected on a surface for the hole's periodic images. Each functional takes the same structure, which r²SCAN+rVV10 in our DFT code relaxed, mostly from a learned potential's proposal. Each element's binding energies are tied to one measured line, so the functionals' agreement on their size shows little, and it's their changes between members that test them. The runs have a frozen core, and on our test molecules r²SCAN's 2p shifts of Al, Si, P and S were on average 6 to 7% larger than all-electron PySCF's, by up to 0.6 eV, and some metals' were off by as large a share or more. A small shift whose initial- and final-state parts nearly cancel can be off by a larger one. A member with unlike atoms of an element gives the sort that its note names. Unless the quantity names an element, that atom can be of another element from one member to the next, as the one that binds comes first. Outside metals each face has its own zero, its vacuum level, so a change of binding energy between faces includes that of their potentials, and spectra wouldn't show it as it stands. Members can differ in their site and coverage, and their own records have the known errors."], "members": [{"member": "Cl", "note": "4f7/2 of Hf in Cl3Hf, bonded to 3 Cl, and to 3 Rh of the surface; its sort is unchecked against measurements", "r²SCAN": 15.58, "RPBE": 15.44}, {"member": "NMe₂", "note": "4f7/2 of Hf in C6H18HfN3, bonded to 3 N, and to 3 Rh of the surface; its sort is unchecked against measurements", "r²SCAN": 14.98, "RPBE": 14.88, "PBEsol": 14.76}], "agreement": {"margin": 0.1, "all methods": {"on_each_member's_sign": {"agree": 2, "disagree": 0}, "on_each_pair's_order": {"agree": 1, "disagree": 0}}, "RPBE against r²SCAN": {"on_each_member's_sign": {"agree": 2, "disagree": 0}, "on_each_pair's_order": {"agree": 1, "disagree": 0}, "mean_difference": -0.12, "mean_absolute_difference_as_percent_of_the_mean_size": 0.8, "mean_absolute_difference_in_changes_between_members_as_percent_of_their_mean_size": 6.7}}}, {"quantity": "shift from the substrate's own line, of a surface atom that the species has changed, in eV", "methods_and_checks": ["Plane-wave PAW DFT in VASP 6.6.1, as the difference of total energies with and without a core hole, corrected on a surface for the hole's periodic images. Each functional takes the same structure, which r²SCAN+rVV10 in our DFT code relaxed, mostly from a learned potential's proposal. Each element's binding energies are tied to one measured line, so the functionals' agreement on their size shows little, and it's their changes between members that test them. The runs have a frozen core, and on our test molecules r²SCAN's 2p shifts of Al, Si, P and S were on average 6 to 7% larger than all-electron PySCF's, by up to 0.6 eV, and some metals' were off by as large a share or more. A small shift whose initial- and final-state parts nearly cancel can be off by a larger one. A member with unlike atoms of an element gives the sort that its note names. Unless the quantity names an element, that atom can be of another element from one member to the next, as the one that binds comes first. Outside metals each face has its own zero, its vacuum level, so a change of binding energy between faces includes that of their potentials, and spectra wouldn't show it as it stands. Members can differ in their site and coverage, and their own records have the known errors."], "members": [{"member": "Cl", "note": "3d5/2 of surface Rh bonded to 9 Rh, and to Cl of the species; its sort is unchecked against measurements", "r²SCAN": -0.33, "RPBE": -0.33}, {"member": "NMe₂", "note": "3d5/2 of surface Rh bonded to 9 Rh, and to N of the species; its sort is unchecked against measurements", "r²SCAN": -0.18, "RPBE": -0.21, "PBEsol": -0.2}], "agreement": {"margin": 0.1, "all methods": {"on_each_member's_sign": {"agree": 2, "disagree": 0}, "on_each_pair's_order": {"agree": 1, "disagree": 0}}, "RPBE against r²SCAN": {"on_each_member's_sign": {"agree": 2, "disagree": 0}, "on_each_pair's_order": {"agree": 1, "disagree": 0}, "mean_difference": -0.015, "mean_absolute_difference_as_percent_of_the_mean_size": 5.9, "mean_absolute_difference_in_changes_between_members_as_percent_of_their_mean_size": 20.0}}}]}